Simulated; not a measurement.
{"formula": "Hf2Ni2AlBi", "space_group": "I-42d", "property": "effective masses", "method": {"name": "r²SCAN without spin–orbit coupling or phonons, as the bare bands' conductivity masses, averaged over each edge's carriers at 300 K", "program": "The DFT code and BoltzTraP2 26.3.1", "known_error": "We have no test on the edges of a gap that may lie between d levels, whose masses depend strongly on the functional."}, "notes": ["A carrier's mass is the harmonic mean over directions.", "The distance to the next band is the least at one k-point, among the states within 0.1 eV of the edge.", "Spin–orbit coupling on its heavy atoms can change the masses markedly.", "The remaining notes are on the crystal's structure and ground state.", "Without spin–orbit coupling, the gap in r²SCAN of a compound of Pb, Bi or Po can be far wider than the real one, as it is in PbTe and Bi₂Te₃."], "values": {"electron_mass_mₑ": 0.59, "electron_masses_by_direction_mₑ": {"in the ab plane": 0.46, "along c": 1.2}, "electron_density_of_states_mass_mₑ": 0.77, "effective_density_of_conduction_states_at_300_K_per_cm3": 1.7e+19, "conduction_bottom_at": "Γ", "distance_to_the_next_conduction_band_eV": 0.0, "hole_mass_mₑ": 1.1, "hole_density_of_states_mass_mₑ": 3.8, "effective_density_of_valence_states_at_300_K_per_cm3": 1.8e+20, "valence_top_at": "Γ", "distance_to_the_next_valence_band_eV": 0.0}, "structure": {"cell": {"a": 6.054, "c": 12.095}, "sites": [["Hf", "8c", 0, 0, 0.242], ["Ni", "8d", 0.2377, 0.25, 0.125], ["Al", "4a", 0, 0, 0], ["Bi", "4b", 0, 0, 0.5]], "relaxed_in": "r²SCAN", "starting_structure": "a calculated one from the Open Quantum Materials Database"}, "ground_state": {"method": "r²SCAN", "program": "dft", "energy_above_hull_meV_per_atom": 4, "magnetic_order": "none"}, "run_times": {"this_property": ["r²SCAN single point with band energies (12 atoms, 5×5×5 k-mesh, bands at 30 k-points): 18 s on 4 vCPUs (AMD EPYC).", "r²SCAN single point with band energies, 5 runs (12 atoms, 5×5×5 k-mesh): from 31 s (bands at 174 k-points) to 57 s (bands at 320 k-points) on 16 vCPUs (AMD EPYC), summing to 3.3 min.", "BoltzTraP2, band interpolation and Boltzmann transport (12 atoms, 9 bands, 685 irreducible k-points): 24 s on 4 vCPUs (AMD EPYC).", "Together these used 56 vCPU-minutes."]}}